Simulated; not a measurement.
{"formula": "Ti4AuC2P", "space_group": "P-6m2", "property": "relaxed structure and formation energy", "method": {"name": "r²SCAN", "program": "dft", "known_error": "On alloys and other crystals with few anions or none in our tests, it missed measured formation enthalpies by 0.05 eV per atom and volumes by 1.5% on average. Its competing phases and elements may have used any of our builds. Put on one zero, their energies agreed within 0.13 meV per atom in nine of ten, but about one magnetic run in fifty ended in another state."}, "notes": ["A learned potential took the relaxation's first steps, and DFT finished it. No distortion of lower symmetry was looked for, except any that an order of spins or orbitals brings, so the crystal may be unstable against one.", "The values with spin–orbit coupling rest on a further run, with no atom moved. All the others leave it out.", "The hull is built from a list of measured and predicted phases of these elements, in the same method. Most of those were relaxed by a learned potential and then loosely by DFT, which in a few left the potential's cell as it was.", "In our tests the cohesive energies of 22 transition metals missed by 0.4 eV per atom on average, and a compound carries its elements' errors in proportion.", "The states at the Fermi level are averaged over about 0.1 eV.", "A label such as Ti1 counts that element's sites, in the structure's order.", "Our list of phases has no other structure of this formula, so none was compared."], "structure": {"cell": {"a": 3.131, "c": 12.476}, "sites": [["Ti", "2g", 0, 0, 0.3621], ["Ti", "2h", "1/3", "2/3", 0.1757], ["Au", "1a", 0, 0, 0], ["C", "2i", "2/3", "1/3", 0.2666], ["P", "1d", "1/3", "2/3", 0.5]], "relaxed_in": "r²SCAN", "before_relaxation": {"source": "a calculated one from the Open Quantum Materials Database", "space_group": "P-6m2", "cell": {"a": 3.122, "c": 12.63}, "sites": [["Ti", "2g", 0, 0, 0.3614], ["Ti", "2h", "1/3", "2/3", 0.1768], ["Au", "1a", 0, 0, 0], ["C", "2i", "2/3", "1/3", 0.2666], ["P", "1d", "1/3", "2/3", 0.5]]}}, "values": {"formation_energy_eV_per_atom": -0.923, "energy_above_hull_meV_per_atom": 77, "cohesive_energy_eV_per_atom": 6.02, "band_gap_eV": 0.0, "states_at_fermi_level_per_eV_per_atom": 0.65, "unenhanced_sommerfeld_coefficient_mJ_per_K2_per_mol_of_atoms": 1.52, "density_g_per_cm3": 6.95, "volume_Å3_per_atom": 13.24, "magnetic_order": "none", "formation_energy_with_spin_orbit_eV_per_atom": -0.93, "band_gap_with_spin_orbit_eV": 0.0, "states_at_fermi_level_with_spin_orbit_per_eV_per_atom": 0.65, "dimensions_of_bonding": 3, "is_polar": false, "nearest_neighbours_Å": {"Ti–C": 2.13, "Ti–P": 2.5, "Ti–Au": 2.84}, "neighbours": {"Ti1": "3 C at 2.16 Å, 3 P at 2.50 Å and 10 Ti (3 at 2.94, 6 at 3.13 and 1 at 3.44 Å) [TiC₃P₃ octahedron, angles 78 to 94°]", "Ti2": "3 C at 2.13 Å, 3 Au at 2.84 Å and 9 Ti (3 at 2.94 and 6 at 3.13 Å)", "Au": "6 Ti at 2.84 Å and 6 Au at 3.13 Å [anticuboctahedron]", "C": "6 Ti (3 at 2.13 and 3 at 2.16 Å)", "P": "6 Ti at 2.50 Å"}, "lowest_mixture_of_other_formulas": [{"formula": "Ti6C4P", "space_group": "Cmcm", "share_of_atoms": 0.688, "formation_energy_eV_per_atom": -1.081, "structure_is_from": "Alexandria"}, {"formula": "TiAu2", "space_group": "Cmcm", "share_of_atoms": 0.188, "formation_energy_eV_per_atom": -0.489, "structure_is_from": "our own calculations"}, {"formula": "TiP", "space_group": "P6_3/mmc", "share_of_atoms": 0.125, "formation_energy_eV_per_atom": -1.314, "structure_is_from": "the Materials Project"}], "energy_above_that_mixture_meV_per_atom": 77}, "notes_on_the_results": {"notes": ["Through its 3 C and 3 P, Ti1 shares a face with 1 Ti, edges with 9 Ti, and corners with 9 Ti (Ti–C/P–Ti 138 to 179°). Through its 3 C, Ti2 shares edges with 3 Ti, and corners with 9 Ti (Ti–C–Ti 94 to 179°). That count leaves out Au.", "The formation energy is relative to ω-Ti (lower in r²SCAN than its usual form), fcc Au, graphite and black P (measured enthalpies usually start from red P or else from white P, which lies higher).", "No lower state came from starting with parallel or opposed spins."]}, "run_times": {"relaxation_and_ground_state": ["The learned potential PET-MAD, first guess at the structure, which DFT may not use (8 atoms): 12 s on 4 vCPUs (AMD EPYC).", "r²SCAN single point, 10 runs: from 8 s (8 atoms, 363 k-points, light settings) to 35 s (16 atoms, 242 k-points, spin-polarised, light settings) on 4 vCPUs (AMD EPYC), summing to 2.7 min.", "r²SCAN single point, 2 runs (16 atoms, 288 k-points, spin-polarised, light settings): 23 to 26 s each on 16 vCPUs (AMD EPYC).", "r²SCAN relaxation (8 atoms, 432 k-points, 6 steps): 14 s on 4 vCPUs (AMD EPYC).", "r²SCAN single point with band energies (8 atoms, 676 k-points, bands at 204 k-points): 22 s on 4 vCPUs (AMD EPYC).", "r²SCAN single point with density of states (8 atoms, 243 k-points, 1,944-point k-mesh for the density of states): 16 s on 4 vCPUs (AMD EPYC).", "r²SCAN+SOC single point with density of states (8 atoms, 243 k-points, 1,944-point k-mesh for the density of states): 22 s on 16 vCPUs (AMD EPYC).", "Together these used 34 vCPU-minutes."]}}